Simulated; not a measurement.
{"formula": "Li3CuH4", "space_group": "Pmn2_1", "property": "Bader charges", "method": {"name": "r²SCAN, with Bader's analysis of the density", "program": "our DFT code", "known_error": "In our tests on over 100 crystals, our DFT code's and VASP's mean charges of an element differed by 0.01 e in the median, and by about 0.3 e at most, in perchlorates, where our DFT code's match a calculation with all the electrons."}, "notes": ["A Bader charge is not an oxidation state: in a salt it's usually smaller, and in an alloy it also counts how the atoms share the space.", "Our own script averages the atoms' charges, and gives any maximum of the density on a bond between two like atoms of a non-metal or metalloid to those atoms.", "The remaining notes are on the crystal's structure and ground state.", "The gap in r²SCAN is typically 20 to 30% too narrow, by our tests."], "values": {"mean_charges_e": {"Li": 0.87, "Cu": 0.15, "H": -0.69}, "mean_basin_volumes_Å3": {"Li": 3.6, "Cu": 17.3, "H": 11.0}}, "structure": {"cell": {"a": 5.96, "b": 5.168, "c": 4.689}, "sites": [["Li", "2a", 0, 0.1323, 0], ["Li", "4b", 0.2472, 0.3246, 0.4985], ["Cu", "2a", 0, 0.8155, 0.4957], ["H", "2a", 0, 0.1203, 0.5896], ["H", "2a", 0, 0.8079, 0.15], ["H", "4b", 0.2318, 0.6768, 0.5951]], "relaxed_in": "r²SCAN", "starting_structure": "a calculated one from the Alexandria database"}, "ground_state": {"method": "r²SCAN", "program": "our DFT code", "energy_above_hull_meV_per_atom": 3, "magnetic_order": "none"}, "run_times": {"this_property": ["Our DFT code, r²SCAN single point with Bader charges (16 atoms, 280 k-points): 30 s on 4 vCPUs (Intel Xeon)."]}}